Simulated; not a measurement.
{"material": "R-3c GaF₃(11-20) on P2₁2₁2₁ BaGeO₃(001)", "family": "junctions of semiconductors and insulators", "design": {"substrate": "BaGeO3", "film": "GaF3", "fit": 1}, "method": "One abrupt interface between two stoichiometric slabs in vacuum, at 0 K, with the film strained to the substrate. Indices are on the axes of each space group's standard setting. Each crystal was relaxed beforehand in r²SCAN+rVV10 in VASP. The learned potential PET-MAD ranked its faces and endings, and with D3 chose the arrangement, and but for magnetic metals and some other magnets set the film's thinning and inner displacements and each slab's far face, which DFT holds as they are. r²SCAN+rVV10 in our DFT code (PAW, 480 eV, dipole correction) relaxed up to 6 Å on each side of the interface, and the same atoms of each slab alone, for up to three pairs of endings. The values are those of the pair with the highest work of separation less the cost of its two cuts, which is the potential's less what the bare slabs gain in DFT. Band edges are those of the unstrained bulk crystals in HSE06, plus any spin–orbit shift from r²SCAN in VASP, lined up by the atoms' potentials in each slab's middle, and followed to the interface along any field there.", "check_against_measurements": {"summary": "The valence offsets were compared with published measurements on 103 pairs, whatever face was measured, and the conduction offsets on 40, many of them derived from measured gaps. They were 0.91 and 0.93 eV off (root mean square). Half of the valence offsets were within 0.38 eV, but 19 missed by over 1 eV, and the worst by 3.9 eV. Sorted afterwards, those with a face that is said to be made neutral by a partly filled plane, or with a warning of a field, did no better than predicting no change, and those with a gap of over 6 eV were about 1.2 eV off. The work and the dipole are unchecked. About a fifth of the library was added after this comparison: most of its magnets, ordered alloys and semimetals, every crystal of over 24 atoms, and those with Pr, Nd or a noble gas.", "properties": {"valence offset": {"bar": "missed, with a mean error in a change of 0.92 eV, against a bar of 0.35 and 1.76 for predicting no change", "least_change_taken_as_resolved": "0.95 eV"}, "conduction offset": {"bar": "missed, with a mean error in a change of 0.70 eV, against a bar of 0.35 and 1.42 for predicting no change", "least_change_taken_as_resolved": "0.95 eV"}}}, "known_limit": "Our DFT code often warns that a k-mesh, which is shifted off Γ, lacks the crystal's symmetry. For 107 bulk crystals with that warning, the HSE06 gaps were within 0.1 eV of VASP's. Its effect on the slabs is untested.", "warnings": ["Nothing tests how far the two crystals would react in time, or whether this interface could be grown. Other faces, endings or oxygen contents can give very different values."], "caution": "Some of these results are doubtful; see the notes after them.", "substrate": {"formula": "BaGeO3", "space_group": "P2_12_12_1", "lattice_lengths_A": [4.594, 5.7, 12.793], "face": "(001)", "cells_in_the_ending": 1, "outer_planes_before_relaxing": "O, Ba at 0.5 Å, GeO at 1.2 Å, O at 1.6 Å", "on_the_relaxed_bare_face": "each element's outermost atom lies at a depth of 0.0 Å for O, 0.4 Å for Ba and 1.1 Å for Ge", "hse06_gap_eV": 5.51, "r2scan_rvv10_gap_without_spin_orbit_coupling_eV": 4.32, "spin_orbit_coupling_included": true, "bare_ionisation_energy_eV": 6.62, "bare_electron_affinity_eV": 1.11}, "film": {"formula": "GaF3", "space_group": "R-3c", "lattice_lengths_A": [4.829, 4.829, 13.186], "face": "(11-20)", "cells_in_the_ending": 1, "outer_planes_before_relaxing": "F₃, Ga₂ at 0.9 Å, F₃ at 1.7 Å, F₃ at 2.5 Å", "on_the_relaxed_bare_face": "each element's outermost atom lies at a depth of 0.0 Å for F and 1.4 Å for Ga", "note": "The lattice lengths are the unstrained crystal's, and the bare levels the strained film's.", "hse06_gap_eV": 7.76, "r2scan_rvv10_gap_without_spin_orbit_coupling_eV": 6.19, "spin_orbit_coupling_included": true, "bare_ionisation_energy_eV": 13.58, "bare_electron_affinity_eV": 5.82}, "fit": "2 cells of GaF₃(11-20) on 3 of BaGeO₃(001), with [2-201] along [110], in 78.6 Å² and 218 atoms; the film is strained by +4.5% and +2.2% in the plane and −1.9% along its normal", "values": {"valence_offset_eV": -3.1, "conduction_offset_eV": -0.84, "work_of_separation_J_per_m2": 0.95, "shortest_distance_across_A": 1.89, "interface_dipole_eV": 3.86, "alignment": "staggered (type II), with the lower conduction edge in GaF₃ and the higher valence edge in BaGeO₃"}, "standard_errors": {}, "definitions": {"valence_offset_eV": "The film's valence edge less the substrate's.", "conduction_offset_eV": "The film's conduction edge less the substrate's.", "work_of_separation_J_per_m2": "The energy to part the interface into two relaxed slabs, with the film still strained.", "shortest_distance_across_A": "The shortest distance between an atom of the substrate and one of the film.", "interface_dipole_eV": "How far joining raises the film's levels against the substrate's, from where a common vacuum level puts them."}, "search": ["the learned potential PET-MAD, with D3's dispersion, relaxed 32 placings, and has a work of separation of 0.98 J/m² for this one", "BaGeO₃ ends, before relaxing and in one cell of its face, in O, Ba at 0.5 Å, GeO at 1.2 Å, O at 1.6 Å", "GaF₃ ends, before relaxing and in one cell of its face, in F₃, Ga₂ at 0.9 Å, F₃ at 1.7 Å, F₃ at 2.5 Å"], "other_endings": [], "bonding": "shortest distance across 1.89 Å (Ga–O, the film's atom first); contacts within 1.17 times their covalent radii and 0.7 Å of both atoms' shortest: Ga–O 2.5 per nm² at 1.89–1.91 Å, F–Ba 7.6 per nm² at 2.47–2.84 Å", "structure": {"cell_A": [[4.594, 5.7, 0.0], [-9.187, 5.7, 0.0], [0.0, 0.0, 50.4]], "symbols": "O Ba O Ge O O Ge O Ba O O Ba O Ge O O Ge O Ba O O Ba O Ge O O Ge O Ba O O Ba O Ge O O Ge O Ba O O Ba O Ge O O Ge O Ba O O Ba O Ge O O Ge O Ba O O Ba O Ge O O Ge O Ba O O Ba O Ge O O Ge O Ba O O Ba O Ge O O Ge O Ba O F F F Ga Ga F F F F F F Ga Ga F F F F F F Ga Ga F F F F F F Ga Ga F F F F F F Ga Ga F F F F F F Ga Ga F F F F F F Ga Ga F F F F F F Ga Ga F F F F F F Ga Ga F F F F F F Ga Ga F F F F F F Ga Ga F F F F F F Ga Ga F F F F F F Ga Ga F F F F F F Ga Ga F F F F F F Ga Ga F F F F F F Ga Ga F F F", "substrate_atoms": 90, "positions_from_the_learned_potential_A": [[-8.11, 5.24, 6.51], [-1.29, 6.71, 6.92], [-3.52, 8.0, 7.44], [-3.81, 9.69, 7.63], [-5.61, 4.01, 7.97], [-3.31, 10.13, 9.33], [-6.13, 4.56, 9.6], [-1.24, 6.27, 9.68], [-3.6, 7.5, 10.4], [-1.19, 9.2, 10.9], [-3.42, 6.34, 12.77], [-5.63, 4.67, 13.25], [-3.4, 9.15, 13.91], [-3.11, 7.45, 14.05], [-1.32, 7.35, 14.37], [-3.62, 6.9, 15.7], [-0.81, 6.8, 16.01], [-5.69, 5.1, 16.16], [-3.34, 9.58, 16.82], [-1.13, 7.91, 17.29], [-7.92, 5.08, 19.11], [-1.29, 6.67, 19.63], [-3.53, 8.01, 20.11], [-3.78, 9.69, 20.37], [-5.5, 3.62, 21.15], [-3.27, 10.16, 22.03], [-6.14, 4.52, 22.56], [-1.35, 6.23, 22.33], [-3.61, 7.5, 22.94], [-1.41, 9.26, 24.02], [1.08, 5.24, 6.51], [-5.88, 6.71, 6.92], [1.07, 2.3, 7.44], [0.78, 3.98, 7.63], [-5.61, 9.71, 7.97], [1.28, 4.43, 9.33], [3.06, 4.56, 9.6], [-5.83, 6.27, 9.68], [1.0, 1.8, 10.4], [-5.78, 9.2, 10.9], [-8.02, 6.34, 12.77], [3.55, 4.67, 13.25], [1.2, 3.45, 13.91], [-7.7, 7.45, 14.05], [-5.92, 7.35, 14.37], [-8.21, 6.9, 15.7], [-5.4, 6.8, 16.01], [3.49, 5.1, 16.16], [1.26, 3.88, 16.82], [-5.72, 7.91, 17.29], [0.87, 4.98, 19.14], [-5.82, 6.68, 19.64], [1.19, 2.25, 20.27], [0.77, 3.91, 20.49], [-5.54, 9.94, 20.62], [1.36, 4.61, 22.01], [3.15, 4.59, 22.36], [-5.73, 6.16, 22.35], [1.16, 1.7, 23.16], [-5.74, 8.93, 23.31], [-3.52, 5.24, 6.51], [-1.29, 1.01, 6.92], [-3.52, 2.3, 7.44], [-3.81, 3.98, 7.63], [-1.01, 4.01, 7.97], [-3.31, 4.43, 9.33], [-1.53, 4.56, 9.6], [3.35, 6.27, 9.68], [1.0, 7.5, 10.4], [-1.19, 3.5, 10.9], [1.17, 6.34, 12.77], [-1.04, 4.67, 13.25], [-3.4, 3.45, 13.91], [1.49, 7.45, 14.05], [-1.32, 1.65, 14.37], [0.98, 6.9, 15.7], [-0.81, 1.1, 16.01], [-1.1, 5.1, 16.16], [-3.34, 3.88, 16.82], [-1.13, 2.21, 17.29], [-3.53, 4.94, 19.4], [-1.21, 1.08, 19.69], [1.13, 7.82, 20.27], [-3.77, 3.78, 20.65], [-0.95, 3.75, 21.05], [-3.19, 4.13, 22.34], [-1.46, 4.54, 22.6], [3.41, 6.29, 22.59], [0.88, 7.2, 23.06], [-0.78, 3.9, 24.05], [-1.95, 4.53, 43.88], [-4.9, 3.62, 43.89], [-1.13, 6.93, 42.97], [0.01, 8.4, 42.46], [-2.27, 5.46, 42.46], [-3.43, 4.08, 41.72], [-3.5, 6.67, 41.75], [1.23, 7.17, 41.74], [-1.19, 8.58, 41.03], [-1.07, 5.27, 41.03], [-5.72, 5.5, 40.71], [-4.55, 6.9, 40.15], [-2.3, 9.8, 40.15], [-3.43, 8.35, 39.63], [-3.47, 2.46, 39.29], [-3.39, 5.69, 39.29], [-1.11, 4.27, 38.65], [-5.75, 3.87, 38.65], [-1.13, 6.92, 38.34], [0.01, 8.35, 37.77], [-2.28, 5.5, 37.77], [-3.42, 4.07, 37.17], [-3.45, 6.75, 36.91], [1.18, 7.1, 36.91], [-1.13, 8.52, 36.26], [-1.15, 5.32, 36.26], [-5.72, 5.49, 35.99], [-4.58, 6.92, 35.4], [-2.28, 9.77, 35.4], [-3.42, 8.35, 34.8], [-3.45, 2.47, 34.54], [-3.42, 5.67, 34.54], [-1.13, 4.25, 33.89], [-5.74, 3.89, 33.89], [-1.12, 6.91, 33.62], [0.01, 8.35, 33.03], [-2.28, 5.5, 33.03], [-3.42, 4.07, 32.43], [-3.45, 6.75, 32.18], [1.18, 7.1, 32.17], [-1.13, 8.52, 31.52], [-1.15, 5.32, 31.52], [-5.72, 5.49, 31.25], [-4.58, 6.92, 30.66], [-2.28, 9.77, 30.66], [-3.42, 8.34, 30.07], [-3.45, 2.48, 29.81], [-3.43, 5.66, 29.79], [-1.1, 4.2, 29.14], [-5.77, 3.91, 29.13], [-1.15, 6.9, 28.87], [-0.05, 8.37, 28.32], [-2.23, 5.42, 28.32], [-3.42, 4.04, 27.72], [-3.32, 6.74, 27.51], [1.05, 6.99, 27.62], [-1.06, 8.56, 26.71], [-1.21, 5.24, 26.68], [-5.74, 5.47, 26.64], [-4.59, 6.87, 26.23], [-2.19, 9.78, 25.71], [1.21, 5.62, 25.35], [-3.06, 2.48, 25.23], [-4.04, 5.88, 24.85], [-6.54, 7.38, 43.88], [-0.3, 0.77, 43.89], [-5.72, 9.78, 42.97], [-4.58, 11.25, 42.46], [-6.86, 8.31, 42.46], [-8.02, 6.93, 41.72], [1.09, 3.82, 41.75], [-3.36, 10.02, 41.74], [3.4, 5.73, 41.03], [-5.66, 8.12, 41.03], [-1.13, 2.65, 40.71], [0.04, 4.05, 40.15], [2.29, 6.95, 40.15], [1.17, 5.5, 39.63], [-8.06, 5.31, 39.29], [1.2, 2.84, 39.29], [-5.71, 7.12, 38.65], [-1.15, 1.02, 38.65], [-5.72, 9.77, 38.34], [-4.58, 11.2, 37.77], [-6.87, 8.35, 37.77], [-8.01, 6.92, 37.17], [1.15, 3.9, 36.91], [-3.42, 9.95, 36.91], [3.46, 5.67, 36.26], [-5.74, 8.17, 36.26], [-1.12, 2.64, 35.99], [0.01, 4.07, 35.4], [2.32, 6.92, 35.4], [1.17, 5.5, 34.8], [-8.04, 5.32, 34.54], [1.18, 2.82, 34.54], [-5.72, 7.1, 33.89], [-1.15, 1.04, 33.89], [-5.72, 9.76, 33.62], [-4.58, 11.2, 33.03], [-6.87, 8.35, 33.03], [-8.01, 6.92, 32.43], [1.15, 3.9, 32.18], [-3.42, 9.95, 32.17], [3.46, 5.67, 31.52], [-5.74, 8.17, 31.52], [-1.12, 2.64, 31.25], [0.01, 4.07, 30.66], [2.32, 6.92, 30.66], [1.16, 5.5, 30.08], [-8.01, 5.29, 29.76], [1.18, 2.84, 29.8], [-5.7, 7.18, 29.11], [-1.16, 0.98, 29.09], [-5.69, 9.79, 28.76], [-4.5, 11.18, 28.23], [-6.93, 8.43, 28.26], [-8.01, 6.96, 27.72], [1.13, 4.02, 27.46], [-3.39, 10.01, 27.27], [3.57, 5.7, 26.64], [-5.8, 8.14, 26.72], [-1.02, 2.59, 26.66], [-0.01, 4.04, 25.8], [2.29, 6.97, 26.3], [-3.5, 8.3, 25.46], [-7.7, 5.42, 24.84], [1.24, 2.82, 25.34]], "relaxed_positions_A": [[-8.11, 5.24, 6.51], [-1.29, 6.71, 6.92], [-3.52, 8.0, 7.44], [-3.81, 9.69, 7.63], [-5.61, 4.01, 7.97], [-3.31, 10.13, 9.33], [-6.13, 4.56, 9.6], [-1.24, 6.27, 9.68], [-3.6, 7.5, 10.4], [-1.19, 9.2, 10.9], [-3.42, 6.34, 12.77], [-5.63, 4.67, 13.25], [-3.4, 9.15, 13.91], [-3.11, 7.45, 14.05], [-1.32, 7.35, 14.37], [-3.62, 6.9, 15.7], [-0.81, 6.8, 16.01], [-5.69, 5.1, 16.16], [-3.34, 9.58, 16.82], [-1.13, 7.91, 17.29], [-7.93, 5.09, 19.12], [-1.28, 6.67, 19.61], [-3.53, 8.01, 20.12], [-3.79, 9.7, 20.37], [-5.49, 3.6, 21.16], [-3.27, 10.16, 22.03], [-6.14, 4.52, 22.56], [-1.33, 6.23, 22.32], [-3.59, 7.49, 22.9], [-1.41, 9.27, 24.02], [1.08, 5.24, 6.51], [-5.88, 6.71, 6.92], [1.07, 2.3, 7.44], [0.78, 3.98, 7.63], [-5.61, 9.71, 7.97], [1.28, 4.43, 9.33], [3.06, 4.56, 9.6], [-5.83, 6.27, 9.68], [1.0, 1.8, 10.4], [-5.78, 9.2, 10.9], [-8.02, 6.34, 12.77], [3.55, 4.67, 13.25], [1.2, 3.45, 13.91], [-7.7, 7.45, 14.05], [-5.92, 7.35, 14.37], [-8.21, 6.9, 15.7], [-5.4, 6.8, 16.01], [3.49, 5.1, 16.16], [1.26, 3.88, 16.82], [-5.72, 7.91, 17.29], [0.88, 4.99, 19.17], [-5.82, 6.68, 19.61], [1.2, 2.24, 20.27], [0.79, 3.9, 20.49], [-5.54, 9.94, 20.65], [1.36, 4.58, 22.04], [3.16, 4.59, 22.39], [-5.72, 6.16, 22.36], [1.17, 1.69, 23.12], [-5.72, 8.92, 23.34], [-3.52, 5.24, 6.51], [-1.29, 1.01, 6.92], [-3.52, 2.3, 7.44], [-3.81, 3.98, 7.63], [-1.01, 4.01, 7.97], [-3.31, 4.43, 9.33], [-1.53, 4.56, 9.6], [3.35, 6.27, 9.68], [1.0, 7.5, 10.4], [-1.19, 3.5, 10.9], [1.17, 6.34, 12.77], [-1.04, 4.67, 13.25], [-3.4, 3.45, 13.91], [1.49, 7.45, 14.05], [-1.32, 1.65, 14.37], [0.98, 6.9, 15.7], [-0.81, 1.1, 16.01], [-1.1, 5.1, 16.16], [-3.34, 3.88, 16.82], [-1.13, 2.21, 17.29], [-3.54, 4.96, 19.42], [-1.2, 1.07, 19.67], [1.14, 7.83, 20.26], [-3.76, 3.78, 20.64], [-0.93, 3.73, 21.07], [-3.19, 4.15, 22.33], [-1.46, 4.53, 22.59], [3.4, 6.28, 22.64], [0.89, 7.21, 23.02], [-0.82, 3.89, 24.06], [-1.96, 4.53, 43.85], [-4.91, 3.62, 43.85], [-1.14, 6.93, 42.93], [0.0, 8.4, 42.42], [-2.28, 5.46, 42.43], [-3.44, 4.08, 41.69], [-3.51, 6.67, 41.72], [1.23, 7.17, 41.71], [-1.2, 8.58, 41.0], [-1.08, 5.27, 41.0], [-5.73, 5.5, 40.67], [-4.56, 6.89, 40.12], [-2.31, 9.8, 40.12], [-3.44, 8.35, 39.6], [-3.47, 2.46, 39.26], [-3.4, 5.69, 39.26], [-1.12, 4.27, 38.61], [-5.75, 3.87, 38.61], [-1.14, 6.92, 38.31], [0.01, 8.34, 37.73], [-2.29, 5.5, 37.74], [-3.43, 4.07, 37.14], [-3.45, 6.74, 36.88], [1.17, 7.1, 36.87], [-1.14, 8.52, 36.23], [-1.16, 5.32, 36.23], [-5.73, 5.49, 35.95], [-4.59, 6.92, 35.36], [-2.29, 9.77, 35.37], [-3.43, 8.34, 34.77], [-3.45, 2.47, 34.51], [-3.42, 5.67, 34.5], [-1.14, 4.25, 33.86], [-5.75, 3.89, 33.86], [-1.13, 6.91, 33.58], [0.01, 8.34, 32.99], [-2.29, 5.5, 33.0], [-3.43, 4.07, 32.4], [-3.45, 6.74, 32.14], [1.17, 7.1, 32.13], [-1.14, 8.52, 31.49], [-1.16, 5.32, 31.49], [-5.73, 5.49, 31.21], [-4.59, 6.92, 30.62], [-2.29, 9.77, 30.63], [-3.43, 8.34, 30.05], [-3.47, 2.47, 29.8], [-3.41, 5.67, 29.78], [-1.11, 4.2, 29.12], [-5.77, 3.9, 29.12], [-1.16, 6.9, 28.85], [-0.05, 8.36, 28.29], [-2.24, 5.43, 28.29], [-3.43, 4.04, 27.71], [-3.34, 6.73, 27.5], [1.06, 6.99, 27.61], [-1.08, 8.56, 26.7], [-1.21, 5.24, 26.67], [-5.76, 5.48, 26.59], [-4.59, 6.88, 26.19], [-2.21, 9.79, 25.68], [1.21, 5.61, 25.34], [-3.12, 2.49, 25.23], [-4.0, 5.86, 24.84], [-6.55, 7.38, 43.85], [-0.31, 0.77, 43.85], [-5.73, 9.78, 42.93], [-4.59, 11.25, 42.42], [-6.87, 8.31, 42.43], [-8.03, 6.93, 41.69], [1.08, 3.82, 41.72], [-3.37, 10.02, 41.71], [3.39, 5.73, 41.0], [-5.67, 8.12, 41.0], [-1.14, 2.65, 40.67], [0.03, 4.04, 40.12], [2.28, 6.95, 40.12], [1.16, 5.5, 39.6], [-8.07, 5.31, 39.26], [1.2, 2.84, 39.26], [-5.72, 7.12, 38.61], [-1.16, 1.02, 38.61], [-5.73, 9.77, 38.31], [-4.59, 11.19, 37.73], [-6.88, 8.35, 37.74], [-8.02, 6.92, 37.14], [1.14, 3.89, 36.88], [-3.42, 9.95, 36.87], [3.46, 5.67, 36.23], [-5.75, 8.17, 36.23], [-1.13, 2.64, 35.95], [0.01, 4.07, 35.36], [2.31, 6.92, 35.37], [1.17, 5.49, 34.77], [-8.05, 5.32, 34.51], [1.17, 2.82, 34.5], [-5.73, 7.1, 33.86], [-1.16, 1.04, 33.86], [-5.73, 9.76, 33.58], [-4.59, 11.19, 32.99], [-6.88, 8.35, 33.0], [-8.02, 6.92, 32.4], [1.14, 3.89, 32.14], [-3.42, 9.95, 32.13], [3.46, 5.67, 31.49], [-5.75, 8.17, 31.49], [-1.13, 2.64, 31.21], [0.01, 4.07, 30.62], [2.31, 6.92, 30.63], [1.14, 5.51, 30.07], [-8.03, 5.29, 29.74], [1.17, 2.85, 29.78], [-5.72, 7.18, 29.11], [-1.17, 0.97, 29.08], [-5.7, 9.78, 28.74], [-4.51, 11.18, 28.21], [-6.95, 8.42, 28.23], [-8.04, 6.96, 27.72], [1.12, 4.02, 27.45], [-3.39, 10.01, 27.28], [3.55, 5.7, 26.64], [-5.8, 8.14, 26.72], [-1.05, 2.59, 26.65], [-0.03, 4.03, 25.77], [2.28, 6.97, 26.26], [-3.52, 8.31, 25.45], [-7.74, 5.42, 24.85], [1.22, 2.8, 25.33]], "largest_force_eV_per_A": 0.096}, "notes_on_the_results": {"warnings": ["The calculated cell of GaF₃ differs in shape from its measured one by over 5%, so the fit and the strains may not be the real crystal's."]}, "run_times": ["structure search with the learned potential PET-MAD and D3 (218 atoms): 524 s on 16 vCPUs (Intel Xeon).", "r²SCAN+rVV10 potentials and edges of a bulk crystal in our DFT code, 2 runs (8 to 20 atoms): 7 to 19 s each on 16 vCPUs (AMD EPYC).", "HSE06 band edges of a bulk crystal in our DFT code (20 atoms): 12 s on 60 vCPUs (AMD EPYC).", "HSE06 band edges of a bulk crystal in our DFT code (8 atoms): 15 s on 16 vCPUs (Intel Xeon).", "r²SCAN+rVV10 relaxation of a slab in our DFT code, 3 runs (90 to 218 atoms): 81 to 888 s each on 16 vCPUs (AMD EPYC).", "r²SCAN+rVV10 single point of a slab in our DFT code, 3 runs (90 to 218 atoms): 57 to 377 s each on 16 vCPUs (AMD EPYC)."]}